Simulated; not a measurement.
{"step": "O–H → H on another O, sought towards the channel's middle, in a cell of charge +1", "site": "one of the stack's own O atoms", "place": "2.6 Å into the amorphous Al₂O₃ from interface 2, SnO(001) over amorphous Al₂O₃", "stack": "amorphous Al₂O₃ on SnO(001)", "series": ["a proton's hop in amorphous Al₂O₃, towards the channel's middle, in a stack of amorphous Al₂O₃ on SnO(001), by its depth at interface 2, SnO(001) over amorphous Al₂O₃"], "model": "The clean cell has 221 atoms and is 10.7 × 10.7 Å in the plane. It repeats 15 Å of SnO and 13 Å of amorphous Al₂O₃, with no vacuum. The periodic stack has 15 Å of SnO(001), at its own lattice, and 13 Å of amorphous Al₂O₃, with two abrupt interfaces and no hydrogen. The glass was melted and quenched between the crystal's faces, with springs to keep the crystal whole, on the learned potential NEP89, and then annealed on the learned potential PET-MAD, while a restraint kept the layers from polarising along the normal. This one was chosen from 8 that r²SCAN+rVV10 relaxed, by their energies, gaps, built-in fields and odd coordinations. r²SCAN+rVV10 aged it by keeping whichever of 350 local disturbances lowered it, and relaxed its atoms and its period. Every Sn keeps its four O neighbours, and the outer ones' lone pairs face the glass. Three of those bond to Al, at 2.65 to 2.96 Å, and no other bond crosses. The disorder of so small a cell leaves a built-in field of about 0.2 V/nm in the SnO, in r²SCAN+rVV10. It is one model of many possible local structures.", "method": "Plane-wave PAW DFT in our DFT code, with waves that fade out about a cutoff of 510 eV and end at 561, the one k-point (¼, ¼, ¼) and 0.01 eV of Gaussian smearing. A model of springs sketched routes for this step, with its possible partners and the sides from which they meet. A learned potential followed those, and proposed 2 routes. The meta-GGA r²SCAN took a single point at each one's top, and relaxed the ends of each, with all atoms free in a fixed lattice. It ran a climbing-image nudged elastic band of five inner images on 2 of them, and the one with about the lowest top is given, with a preference for the named bonds and for low ends. The screened hybrid HSE06 then relaxed that route's ends and band again. The values in the double range-separated hybrid HISS are single points on HSE06's structures. In this stack r²SCAN has rVV10 and HSE06 has D3(BJ), and the others have no dispersion. A charge's periodic images are removed by this study's own solution of Komsa and Pasquarello's model for layered dielectrics. A band edge is the bulk's in the same functional, lined up by the potential in its layer. Every functional's start, top and end were solved with a search for lower electronic states. This is one step at one site of one model, and another mechanism can be lower. The energies have no vibrations, tunnelling or temperature.", "known_errors": "Against 10 measured activation energies of H₂'s reaction with dangling bonds and of the H's loss, with zero-point terms, HSE06 was 0.35 eV off on average (16% of their size). That missed our marks, but beat predicting no change between like cases. The others' mean misses were: HISS 0.36 eV (17%), r²SCAN 0.39 eV (18%). At the Si and Ge of a channel, its barriers counted from H₂ in the gas were on average 0.33 eV too low (21%), and its energies to free an H atom 0.48 eV too high (18%). Some of the measured barriers count from H₂ dissolved in the oxide, which could move that first error by 0.1 eV (6%) either way. Those are all in Si, SiGe, SiC or SiO₂, and no other material's, passivant's or step's energy was checked. In 162 cases drawn at random, a wider search from another seed found a top over 0.1 eV lower in r²SCAN for 11, by up to 1.05 eV (65% of its barrier). In 124 cases, VASP's r²SCAN barrier on the same structures differed by 0.01 eV on average (0.9%).", "conventions": "The reaction energy is the end's less the start's. Each is this route's own local minimum, with the reactants or the products side by side, and their lowest form can lie well under it. Atoms keep their numbers in the clean stack, but for added ones and the site's own H, which follow those, and z runs across the layers. Each near atom is given in one periodic image, so a bond may cross the cell's edge. An IAO charge is an atom's charge in our DFT code's intrinsic atomic orbitals. This thin cell's gap is wider than the bulk's, so it can hold a carrier on atoms that it would leave in a thick layer.", "bonds_in_HSE06": {"broken": ["O202–H222"], "formed": ["Al129–O202", "O197–H222"]}, "barrier_eV": {"HSE06": 0.04, "HISS": 0.07, "r²SCAN": 0.03}, "reverse_barrier_eV": {"HSE06": 1.2, "HISS": 1.28, "r²SCAN": 1.18}, "reaction_energy_eV": {"HSE06": -1.16, "HISS": -1.21, "r²SCAN": -1.15}, "agreement_of_the_functionals": {"spread_of_the_barrier": "0.04 eV, where HSE06's barrier is 0.04 eV", "all_give_the_reaction_energy_one_sign": true}, "paths": {"HSE06": {"distance_along_it_angstrom": [0.0, 0.33, 0.87, 1.52, 2.11, 2.73, 3.31], "uncorrected_energy_eV": [0.0, 0.05, -0.17, -0.51, -0.78, -1.07, -1.14], "lengths_angstrom": {"Al129–O202": [2.13, 2.05, 1.88, 1.82, 1.81, 1.8, 1.8], "O197–H222": [1.57, 1.25, 0.99, 0.98, 0.97, 0.98, 0.98], "O202–H222": [1.0, 1.15, 1.64, 2.2, 2.73, 3.14, 3.3]}}, "r²SCAN": {"distance_along_it_angstrom": [0.0, 0.34, 0.86, 1.53, 2.03, 2.66, 3.22], "uncorrected_energy_eV": [0.0, 0.04, -0.15, -0.51, -0.76, -1.05, -1.12], "lengths_angstrom": {"Al129–O202": [2.11, 2.04, 1.89, 1.83, 1.81, 1.8, 1.8], "O197–H222": [1.61, 1.26, 1.0, 0.98, 0.98, 0.99, 0.99], "O202–H222": [1.0, 1.16, 1.64, 2.22, 2.65, 3.13, 3.3]}}}, "hydrogen's_vibrations_in_r²SCAN": {"moving_atoms_with_all_others_held": ["H222"], "harmonic_modes_per_cm": {"start": [788, 1227, 2888], "top": [367, 1254, 1782], "end": [491, 1027, 3152]}, "note": "The top's unstable mode needs atoms that are held here, so it isn't among these, and the top's zero-point term keeps a mode too many.", "zero_point_energy_to_add_eV": {"barrier": {"H": -0.093, "D": -0.066}, "reverse_barrier": {"H": -0.079, "D": -0.056}, "reaction_energy": {"H": -0.014, "D": -0.01}}}, "rates": {"about": "Estimates as (kT/h) exp(−barrier/kT), with any zero-point term above, and with no entropy or tunnelling. They are for atoms that already lie as at that end, so the supply of a reactant isn't in them. A barrier under 0.15 eV has none, nor has a path with no top between its ends, or an end that is held or that lies over a dip. The isotope ratio is from the harmonic partition functions of the modes above. An error of 0.1 eV is a factor of 18 at 125 °C, and of 6 at 400 °C.", "reverse at 125 °C": {"log10_per_second": {"HSE06": -1.3, "HISS": -2.3, "r²SCAN": -1.0}, "spread_in_decades": 1.3, "rate_over_that_with_D_for_every_moving_H": 1.9}, "reverse at 400 °C": {"log10_per_second": {"HSE06": 4.8, "HISS": 4.2, "r²SCAN": 4.9}, "spread_in_decades": 0.7, "rate_over_that_with_D_for_every_moving_H": 1.4}}, "electrons_in_HSE06": {"gap of SnO, eV": 0.24, "start": {"iao_charges": {"H222": 0.37, "O197": -0.93, "O202": -0.76}}, "top": {"iao_charges": {"H222": 0.35, "O197": -0.88, "O202": -0.81}}, "end": {"iao_charges": {"H222": 0.34, "O197": -0.78, "O202": -0.91}}}, "ends_in_HSE06": {"start": [{"atom": "H222", "bonds_angstrom": {"O202": 1.003}}, {"atom": "O197", "bonds_angstrom": {"Al115": 1.747, "Al129": 1.788}, "bond_angles_degrees": [146.3]}, {"atom": "O202", "bonds_angstrom": {"H222": 1.003, "Al128": 1.769, "Al133": 1.91}, "bond_angles_degrees": [100.7, 102.8, 148.8]}], "end": [{"atom": "H222", "bonds_angstrom": {"O197": 0.979}}, {"atom": "O197", "bonds_angstrom": {"H222": 0.979, "Al115": 1.814, "Al129": 1.92}, "bond_angles_degrees": [110.9, 116.0, 128.3]}, {"atom": "O202", "bonds_angstrom": {"Al128": 1.711, "Al129": 1.801, "Al133": 1.859}, "bond_angles_degrees": [96.9, 117.2, 143.3]}]}, "near_atoms_in_HSE06_angstrom": {"start": {"H222": [0.06, 0.09, -0.23], "O202": [0.93, 0.15, -0.72], "O197": [-0.5, -0.45, 1.13], "Al129": [1.23, -0.09, 1.38], "Al115": [-1.7, -1.21, 0.11], "Al128": [0.98, -1.37, -1.62], "O153": [-0.55, -2.01, -1.07], "Al133": [1.23, 2.04, -0.69], "O208": [-0.51, 2.51, -0.53], "O212": [1.67, 1.64, 1.17], "O207": [-2.77, 0.12, -0.51], "Al97": [-2.14, 1.86, -0.61], "O194": [2.96, -0.51, 0.93], "O218": [0.88, 1.86, -2.65], "O164": [2.42, -2.31, -1.1], "O180": [1.02, -0.89, -3.28], "O182": [-2.45, -2.78, 0.34], "O190": [3.1, 1.86, -0.89], "Al101": [3.43, 1.25, 0.85], "Al103": [1.61, 0.75, -3.78], "Sn3": [-1.52, 1.45, 3.68], "O78": [-0.14, 0.15, 4.85]}, "top, those over 0.1 Å from the start": {"H222": [0.0, 0.0, 0.0]}, "end, those over 0.1 Å from the start": {"H222": [-1.07, 0.03, 1.95], "O197": [-0.63, -0.5, 1.26], "Al129": [1.23, -0.05, 1.14], "Al115": [-1.7, -1.2, -0.02], "Sn3": [-1.52, 1.43, 3.81]}}, "other_routes_in_r²SCAN": ["Its top lies 0.16 eV over the given one's."], "run_times": ["r²SCAN relaxation in our DFT code (221 atoms): 80 s on 16 vCPUs (AMD EPYC).", "r²SCAN single point with a search for lower states in our DFT code, 4 runs (221 to 222 atoms): 106 to 440 s each on 16 vCPUs (AMD EPYC, Intel Xeon).", "sketches of the reaction's routes from a model of springs: 3 s on 2 vCPUs (Intel Xeon).", "searches for saddles and their ends with a learned potential, and not DFT (222 atoms): 15 s on one shared H100.", "r²SCAN single point in our DFT code, 2 runs (222 atoms): 64 to 169 s each on 16 vCPUs (AMD EPYC 9755, Intel Xeon).", "r²SCAN relaxation of a reaction's end in our DFT code, 4 runs (222 atoms): 83 to 301 s each on 16 vCPUs (AMD EPYC, Intel Xeon).", "r²SCAN elastic band in our DFT code, 2 runs (222 atoms): 856 to 1,482 s each on 16 vCPUs (AMD EPYC 9755, Intel Xeon).", "HSE06 relaxation in our DFT code (221 atoms): 338 s on 16 vCPUs (AMD EPYC).", "HSE06 single point with a search for lower states in our DFT code (221 atoms): 36 s on one H200.", "HSE06 relaxation of a reaction's end in our DFT code, 2 runs (222 atoms): 291 to 581 s each on 16 vCPUs (AMD EPYC, Intel Xeon).", "HSE06 elastic band in our DFT code (222 atoms): 4,626 s on 32 vCPUs (Intel Xeon).", "HSE06 single point with a search for lower states in our DFT code, 3 runs (222 atoms): 827 to 1,045 s each on 32 vCPUs (AMD EPYC, Intel Xeon).", "HISS single point with a search for lower states in our DFT code, 3 runs (222 atoms): 788 to 1,283 s each on 32 vCPUs (Intel Xeon).", "HISS single point with a search for lower states in our DFT code (221 atoms): 60 s on one H200.", "r²SCAN displacements of hydrogen in our DFT code, 3 runs (222 atoms): 147 to 287 s each on 16 vCPUs (AMD EPYC, Intel Xeon)."]}